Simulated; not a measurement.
{"formula": "Ag2PHSe4", "space_group": "P1", "property": "refractive index and optical absorption", "method": {"name": "r²SCAN by independent particles, moved to HSE06's gap, without excitons, local fields, phonons or spin–orbit coupling", "program": "dft", "known_error": "In our tests on 54 crystals with direct gaps over 1.2 eV, it missed the refractive index measured below the gap by 3% on average, while Abbe numbers were about a quarter too high, and absorption near the edge was often only half the measured."}, "notes": ["Local fields, which are strong in a molecule or a molecular ion, would lower the index most along its bonds, and can halve the birefringence.", "The onsets share the error of HSE06's gap. In our tests on 80 compounds of Cu or Ag, HSE06 missed the measured gap by 0.35 eV on average, and was usually too narrow.", "Coordinates of k are in the reciprocal axes of the conventional cell.", "The remaining notes are on the crystal's structure and ground state.", "r²SCAN puts Cu's and Ag's filled d levels too high, so such a compound's gap is typically 0.6 to 1.1 eV too narrow, and can close."], "caution": "Some of these results are doubtful; see the notes after them.", "values": {"refractive_index_at_long_wavelengths": 2.63, "electronic_permittivity": 6.9, "refractive_index_at_589_nm": 2.95, "refractive_index_at_589_nm_by_polarisation": {"at 40° from b": 2.87, "at 17° from c": 2.91, "at 46° from a": 3.07}, "birefringence_at_long_wavelengths": 0.102, "birefringence_at_589_nm": 0.206, "abbe_number": null, "onset_of_direct_absorption_at_1_per_μm_eV": 2.38, "onset_above_band_gap_eV": 0.4, "onset_of_direct_absorption_at_10_per_μm_eV": 2.73, "direct_absorption_at_589_nm_per_μm": 0.16, "efficiency_of_an_ideal_solar_cell_0.5_μm_thick_by_direct_absorption_percent": 14.6}, "structure": {"cell": {"a": 5.83, "b": 5.93, "c": 6.558, "alpha": 114.52, "beta": 112.57, "gamma": 94.49}, "sites": [["Ag", "1a", 0, 0, 0], ["Ag", "1a", 0.1785, 0.8851, 0.5822], ["P", "1a", 0.7509, 0.2772, 0.5467], ["H", "1a", 0.5306, 0.432, 0.1834], ["Se", "1a", 0.1243, 0.5841, 0.7801], ["Se", "1a", 0.4185, 0.4131, 0.3456], ["Se", "1a", 0.6431, 0.2087, 0.8088], ["Se", "1a", 0.7642, 0.9207, 0.2596]], "relaxed_in": "r²SCAN", "starting_structure": "a calculated one from the Alexandria database"}, "ground_state": {"method": "r²SCAN", "program": "dft", "energy_above_hull_meV_per_atom": 18, "magnetic_order": "none"}, "notes_on_the_results": {"notes": ["Every transition is moved up by 0.62 eV, which makes the least direct gap 2.09 eV, as in HSE06. The band gap in HSE06 is 1.97 eV, and without phonons nothing is absorbed between the two.", "The transition across r²SCAN's least direct gap, at the zone-boundary point k = (0.5, −0.5, 0), is weak: its Kane energy 2|p|²/m is 0.26 eV, as a mean over polarisations. The first transition at that point whose mean Kane energy is 1 eV or more lies 0.93 eV higher.", "Some polarisation reaches 1 per μm at 2.16 eV, and at 2.46 eV all of them do, a spread of 0.30 eV. The first polarisation lies at 46° from b and the last at 41° from a, 87° apart.", "Up to 9 eV, the mean ε₂, smoothed by 0.1 eV, has peaks of 8.0 at 4.9 eV, 7.2 at 5.7 eV and 7.2 at 8.1 eV.", "Light of 589 nm lies above the direct gap, so the index there is the real part of a complex one, which we haven't tested and which can change fast with the wavelength. The mean index rises by 0.4152 from 656 to 486 nm, for an Abbe number of 4.7, which doesn't count, since the crystal absorbs at or near those wavelengths.", "Sunlight (AM1.5G) offers 15.2 mA/cm² above the band gap of 1.97 eV, of which a film 500 nm thick on a mirror, with no reflection at its front, absorbs 9.5 by direct transitions. With only the radiative loss of a perfect absorber with that gap, a film's efficiency would be 14.6%."]}, "run_times": {"this_property": ["HSE06 single point with band energies (8 atoms, 100 k-points, bands at 6 k-points): 82 s on 16 vCPUs (Intel Xeon).", "r²SCAN single point with independent-particle optics (8 atoms, 100 k-points, 89 bands, k·p interpolation between the k-points): 2.5 min on 4 vCPUs (Intel Xeon).", "r²SCAN single point with independent-particle optics (8 atoms, 100 k-points, 1 k-point for the optics, 13 empty bands): 64 s on 4 vCPUs (Intel Xeon).", "Together these used 36 vCPU-minutes."]}}